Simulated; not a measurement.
{"formula": "C26H39Cl2N2O4Sc", "space_group": "C2", "property": "band gap", "method": {"name": "HSE06, without phonons or spin–orbit coupling, but for the values that name the coupling", "program": "dft", "known_error": "In our tests on crystals of molecules or rare-gas atoms, HSE06's gap was 2 to 4.6 eV narrower than our G₀W₀'s and 3.8 narrower than one measured band gap, though 0.3 above one edge of absorption."}, "notes": ["HSE06's band edges were sought on its k-mesh, at points where the ground state's bands lie at or near their edges, and where its own levels pointed to a narrower gap. So a place that symmetry doesn't fix is usually taken from those bands, and is only rough.", "Coordinates of k are in the reciprocal axes of the conventional cell."], "structure": {"cell": {"a": 11, "b": 14.118, "c": 8.283, "beta": 94}, "sites": [["N", "4c", 0.0993, -0.0025, 0.7716], ["H", "2a", 0, 0.6213, 0], ["H", "4c", 0.0208, 0.1789, 0.3614], ["H", "4c", 0.0338, 0.5167, 0.1909], ["H", "4c", 0.0706, 0.2758, 0.2491], ["H", "4c", 0.0607, 0.6548, 0.3871], ["H", "4c", 0.0651, 0.3712, 0.6202], ["H", "4c", 0.0966, 0.7085, 0.7832], ["H", "4c", 0.0922, 0.3185, 0.9948], ["H", "4c", 0.1001, 0.9513, 0.4255], ["H", "4c", 0.1171, 0.4327, 0.3097], ["H", "4c", 0.1188, 0.0934, 0.5785], ["H", "4c", 0.1217, 0.5708, 0.5282], ["H", "4c", 0.1433, 0.2738, 0.5444], ["H", "4c", 0.1634, 0.4627, 0.1151], ["H", "4c", 0.2037, 0.6746, 0.4922], ["H", "4c", 0.2102, 0.232, 0.0222], ["H", "4c", 0.2313, 0.3854, 0.8177], ["H", "4c", 0.2211, 0.6209, 0.202], ["H", "4c", 0.2123, 0.7737, 0.2352], ["H", "4c", 0.2415, 0.4382, 0.5267], ["Sc", "2a", 0, 0.0585, 0], ["C", "2a", 0, 0.6979, 0], ["C", "2a", 0, 0.898, 0], ["C", "4c", 0.0101, 0.2366, 0.7185], ["C", "4c", 0.0511, 0.8458, 0.8789], ["C", "4c", 0.0531, 0.7469, 0.877], ["C", "4c", 0.1002, 0.9062, 0.758], ["C", "4c", 0.1059, 0.3027, 0.6525], ["C", "4c", 0.1258, 0.4908, 0.224], ["C", "4c", 0.1447, 0.6205, 0.4337], ["C", "4c", 0.1475, 0.2667, 0.9339], ["C", "4c", 0.1678, 0.0346, 0.6387], ["C", "4c", 0.1712, 0.9495, 0.524], ["C", "4c", 0.2055, 0.312, 0.7921], ["C", "4c", 0.2056, 0.5702, 0.2982], ["O", "4c", 0.0679, 0.1944, 0.8622], ["O", "4c", 0.1474, 0.8689, 0.6276], ["Cl", "4c", 0.1935, 0.0683, 0.1656]], "relaxed_in": "r²SCAN+rVV10", "starting_structure": "a measured one from the Crystallography Open Database"}, "values": {"band_gap_eV": 4.26, "gap_type": "indirect, but nearly direct", "valence_top_at": "Γ", "conduction_bottom_at": "near k = (0.6, 0, 0.27)", "least_direct_gap_eV": 4.27, "least_direct_gap_at": "Γ", "band_gap_with_spin_orbit_eV": 4.26}, "ground_state": {"method": "r²SCAN+rVV10", "program": "dft", "energy_above_hull_meV_per_atom": 182, "band_gap_eV": 3.25, "magnetic_order": "none"}, "notes_on_the_results": {"notes": ["Spin–orbit coupling doesn't change the gap in r²SCAN on this structure, and so is taken not to change HSE06's.", "The remaining notes are on the crystal's structure and ground state.", "Its volume ends 6% smaller than in the measured structure from which it began. The calculation leaves out thermal and zero-point expansion."]}, "run_times": {"this_property": ["HSE06 single point with band energies (74 atoms, 12 k-points, bands at 6 k-points): 2.2 min on 16 vCPUs (Intel Xeon).", "r²SCAN single point, 2 runs (74 atoms): 21 s (24 k-points) and 42 s (75 k-points) on 16 vCPUs (Intel Xeon).", "r²SCAN single point with band energies, 2 runs (74 atoms, 24 k-points): 20 s (bands at 45 k-points) and 44 s (bands at 40 k-points) on 16 vCPUs.", "r²SCAN+SOC single point with band energies (74 atoms, 24 k-points, with a search for the band edges over many further k-points): 3.4 min on 16 vCPUs (Intel Xeon).", "Together these used 2.1 vCPU-hours.", "Of these, the runs added for a study of the band edges with spin–orbit coupling (methods run: r²SCAN, r²SCAN+SOC) used 88 vCPU-minutes.", "A calculation may also rest on runs that weren't added for it."]}}